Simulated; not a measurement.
{"fragment": "Al(CH3CH(CH3)O)(N(CH3)2)", "formula": "AlC5H13NO", "face": "γ-TiAl(110)", "about": "Part of a network of reactions for the thermal atomic layer deposition of TiAl on itself. The slab was cut from the crystal at rev-vdW-DF2's lattice (a = 2.808, c = 4.064 Å), and is 8.4 Å thick, with its lowest 57% of atoms held and Al outermost. Its indices are those of the usual four-atom cell, whose a is √2 times that one. In rev-vdW-DF2 it had the lowest surface energy, by only 1 to 3%, of 8 endings of 5 low-index faces that aren't polar, each in its smallest cell, at chemical potentials midway between those of the film's equilibria with its two neighbouring solids. In rev-vdW-DF2's tests of this slab with Cl, CO and an adatom, a finer k-mesh than the energies' moved an energy of adsorption by up to 0.02 eV (1.3%), a wider cell (where the site was the same) by 0.02 eV (1.4%), and more held layers by 0.09 eV (6.0%), where the percentages are of those energies' mean size. The film is taken to be this form of the crystal, though it may grow in another, or be amorphous. The clean slab has no moment in rev-vdW-DF2, but r²SCAN+rVV10 has a magnetic state that is 5 meV an atom lower, which isn't used.", "method": "Plane-wave PAW DFT. rev-vdW-DF2 made the structures and vibrations, from starts that learned potentials proposed, and r²SCAN+rVV10, optB88-vdW and RPBE are single points on those structures. optB88-vdW is close kin to rev-vdW-DF2, so their agreement shows little, and RPBE has no dispersion, so it binds large fragments too weakly. A star marks what is adsorbed. Each fragment is alone in its cell on a clean face, where a film that grows is crowded and rough. Energies are electronic, with no zero-point energy unless they say so. The slab is Al48Ti36, with its lowest 48 atoms held, in a cell of 1.37 nm² by 27.5 Å, with a dipole correction. Its k-mesh is 2×2 shifted for structures and 3×3 for energies, which are extrapolated from a Gaussian smearing of 0.2 eV. Each energy had a search for lower electronic states. rev-vdW-DF2's also tested for a magnet, and the other methods have spin only where it found one. Free molecules and solids were relaxed in rev-vdW-DF2 too, in cells and meshes of their own, and each method has one cutoff for them and the slab. Atoms count as bonded within 1.22 times the sum of their covalent radii plus 0.1 Å, and hollows of different stacking aren't told apart. Wavenumbers are with the slab held still, so by the reduced mass the stretch of a bond to one of its atoms is too low, by up to about half where that atom is much the lighter.", "search": "The learned potential PET-MAD relaxed 112 starts, which were made by docking it at random sites. It then tried 96 changes to the lowest. Another learned potential relaxed 144 more starts. DFT relaxed 5 of the proposed structures.", "known_errors": ["Against 9 binding energies of H, O and small molecules on Ru, Rh and Ir, derived from measurements, the mean absolute error was 0.33 eV (29% of the mean size) in rev-vdW-DF2, 0.49 (43%) in r²SCAN+rVV10, 0.33 (29%) in optB88-vdW and 0.29 (25%) in RPBE. In rev-vdW-DF2, all of them were too strong. RPBE's error is mostly that of NH₃ and two alkanes, which it binds too weakly or not at all. In rev-vdW-DF2, 7 differences between them of over 0.2 eV (0.61 on average) were 25% off, and 100% had the right sign. So rev-vdW-DF2 missed our pass mark (0.2 eV and 25%, with differences under 50% off and 85% right in sign). Trends between faces are barely tested. No measured case had a halogen, a precursor or a large ligand, or was on Mo or a compound.", "In all 26 whole reactions that were checked against tabulated enthalpies (of metal halides, carbonyls and RuO₄), all four methods put the way from the gaseous precursor to the film too far uphill, by a mean 1.6 to 1.9 eV a molecule (47% to 57% of the mean size). Their spread doesn't show this error, and how it's shared among the steps is unknown.", "A random 75 early fragments were searched again, about three times as hard and from another seed. In rev-vdW-DF2 that found a state over 0.1 eV lower (3% of a mean formation energy) in 6 of them, by at most 0.8 eV. The larger ones among them had had about 50 to 65 starts on PET-MAD, where later ones have 112."], "formation_energy_eV": {"reaction": "Al(solid) + 5 CH4(g) + H2O(g) + NH3(g) → Al(CH3CH(CH3)O)(N(CH3)2)* + 6 H2(g)", "rev-vdW-DF2": 0.8, "r²SCAN+rVV10": 1.13, "optB88-vdW": 0.51, "RPBE": 2.98, "range": "2.47 eV, 182% of their mean size (0.62 eV without RPBE)", "signs": "agree"}, "in_rev-vdW-DF2": {"bonded": "Al to 4 Al and 1 Ti; O to 1 Al; N to 1 Al", "bonds_to_the_slab_Å": {"Al1–Ti(s)": [2.57], "Al1–Al(s)": [2.73, 2.74, 2.76, 2.88], "O12–Al(s)": [2.0], "N17–Al(s)": [2.15]}, "own_bonds_Å": {"C2–C6": 1.52, "C6–C8": 1.52, "Al1–O12": 1.84, "C6–O12": 1.45, "Al1–N17": 1.94, "C13–N17": 1.48, "N17–C18": 1.48}, "bader_charge_e": -0.81, "bader_charges_e": {"Al1": 1.05, "C2": 0.02, "C6": 0.47, "C8": 0.02, "O12": -1.46, "C13": 0.29, "N17": -1.49, "C18": 0.3}, "work_function_eV": {"clean": 4.29, "with_it": 3.41}, "d_band_centre_of_the_bonded_atoms_when_clean_eV": 1.13, "largest_move_of_a_slab_atom_Å": 0.19, "poses_and_their_eV_above_it_on_the_structures_mesh": [["Al to 4 Al and 1 Ti; O to 1 Al; N to 1 Al", 0.0], ["Al to 4 Al and 1 Ti; O to 1 Al; N to 1 Al", 0.04], ["Al to 4 Al and 1 Ti; O to 1 Al; N to 1 Al", 0.05]], "structure_Å": "Al1 0.00 0.00 1.20; C2 -2.92 1.65 3.67; H3 -3.03 0.62 4.05; H4 -3.69 1.81 2.90; H5 -3.10 2.35 4.50; C6 -1.53 1.86 3.09; H7 -1.45 2.89 2.70; C8 -0.42 1.61 4.09; H9 0.57 1.81 3.64; H10 -0.45 0.58 4.46; H11 -0.52 2.29 4.96; O12 -1.37 0.97 1.96; C13 0.71 -2.31 2.83; H14 0.26 -2.03 3.80; H15 -0.06 -2.78 2.20; H16 1.50 -3.06 3.02; N17 1.27 -1.12 2.15; C18 2.32 -0.54 3.01; H19 1.93 -0.26 4.00; H20 3.14 -1.26 3.15; H21 2.75 0.36 2.53; Ti(s) -0.05 -0.09 -1.37; Al(s) 2.03 -1.51 0.18; Al(s) -2.11 -1.50 -0.05; Al(s) 2.05 1.35 -0.07; Al(s) -2.16 1.31 0.15"}, "run_times": ["a search for a fragment's poses with the learned potential PET-MAD (105 atoms): 819 s on 16 vCPUs (Intel Xeon).", "relaxations with a learned potential, and not DFT (105 atoms): 20 s on one shared H100.", "rev-vdW-DF2 relaxation of a slab, 6 runs (84 to 105 atoms): 24 to 305 s each on 16 vCPUs (AMD EPYC, Intel Xeon).", "rev-vdW-DF2 single point on a slab, with a search for lower electronic states, 3 runs (84 to 105 atoms): 22 to 926 s each on 16 vCPUs (AMD EPYC, Intel Xeon).", "r²SCAN+rVV10 single point on a slab, with a search for lower electronic states, 2 runs (84 to 105 atoms): 122 to 143 s each on 16 vCPUs (AMD EPYC).", "optB88-vdW single point on a slab, with a search for lower electronic states, 2 runs (84 to 105 atoms): 37 to 236 s each on 16 vCPUs (AMD EPYC, Intel Xeon).", "RPBE single point on a slab, with a search for lower electronic states, 2 runs (84 to 105 atoms): 27 to 66 s each on 16 vCPUs (AMD EPYC, Intel Xeon).", "rev-vdW-DF2 force constants of an adsorbate by finite differences in the DFT code, 4 runs (105 atoms): 480 to 1,432 s each on 16 vCPUs (AMD EPYC, Intel Xeon)."]}